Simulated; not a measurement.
{"material": "amorphous Al₅₃Hf₂₉Si₁₈ oxide", "nominal_atomic_percent": {"Al": 19.38, "Hf": 10.6, "O": 63.44, "Si": 6.58}, "how_its_cells_were_made": "The learned potential PET-MAD-S 1.6 cooled 6 melts of about 103 atoms (starting temperature 3900 to 4400 K) at 86 to 98 K/ps, with its pressure corrected to DFT's, to 45% of their starting temperature, and then to 300 K in a few ps. VASP, in r²SCAN+rVV10 without spin, then relaxed each glass's atoms and volume at 0 K. Springs kept the hot anions from pairing. So fast a quench leaves more disorder than a real glass has, and the composition may really crystallise or unmix.", "cell": "Number 2 of 6. One cell's values scatter about the glass's.", "atoms_in_the_cell": {"Al": 20, "Hf": 11, "O": 64, "Si": 6}, "structure": {"method": "A learned potential's quench, last relaxed in r²SCAN+rVV10 by our DFT code.", "cubic_cell_side_angstrom": 10.553, "positions_angstrom": {"Al": [[7.21, 8.78, 4.89], [4.0, 7.68, 5.06], [5.28, 1.23, 1.75], [3.58, 6.62, 2.14], [3.67, 2.38, 9.97], [8.34, 7.9, 10.49], [1.07, 2.83, 4.55], [7.77, 6.16, 4.68], [2.49, 0.25, 5.46], [6.96, 2.69, 10.2], [3.32, 9.86, 9.32], [4.67, 9.09, 1.57], [6.77, 6.58, 2.24], [2.4, 4.71, 0.49], [3.5, 3.36, 2.76], [2.36, 2.79, 7.32], [7.74, 7.61, 7.66], [3.28, 5.44, 8.31], [5.31, 9.61, 6.77], [3.0, 5.2, 5.3]], "Hf": [[9.92, 5.52, 1.9], [8.54, 1.12, 5.12], [1.94, 0.93, 1.72], [5.99, 3.62, 4.47], [2.07, 8.05, 7.26], [1.52, 8.58, 3.51], [10.11, 2.11, 9.41], [7.71, 3.99, 7.51], [10.25, 5.7, 8.68], [1.17, 7.95, 0.39], [7.91, 0.17, 8.02]], "O": [[1.03, 9.62, 1.51], [10.19, 5.35, 6.66], [4.62, 8.98, 10.26], [3.26, 4.17, 9.58], [2.96, 4.37, 6.92], [8.32, 2.03, 7.0], [2.79, 8.94, 5.2], [6.28, 10.27, 1.93], [0.06, 8.22, 7.6], [3.11, 8.39, 2.32], [3.77, 9.25, 7.71], [3.34, 6.52, 3.95], [9.36, 10.19, 6.41], [7.29, 7.54, 3.6], [9.46, 5.78, 4.12], [10.13, 2.04, 4.71], [4.42, 6.55, 8.99], [1.68, 6.27, 8.38], [7.24, 2.19, 4.19], [5.39, 2.0, 0.15], [8.02, 1.41, 9.59], [5.8, 0.53, 8.03], [2.02, 2.46, 3.16], [2.61, 6.59, 0.56], [5.22, 7.35, 1.88], [7.14, 4.91, 5.78], [6.71, 5.16, 3.32], [6.99, 10.15, 6.15], [10.01, 7.22, 10.16], [8.29, 8.87, 8.82], [1.66, 0.03, 3.8], [0.89, 7.27, 5.17], [3.88, 0.18, 1.89], [1.15, 2.65, 8.51], [2.82, 0.75, 10.13], [2.86, 2.75, 0.99], [1.93, 8.81, 9.32], [5.43, 8.57, 5.23], [9.91, 3.63, 2.63], [0.57, 4.88, 0.33], [3.44, 4.88, 1.95], [8.26, 6.06, 8.26], [0.05, 1.87, 0.82], [5.76, 2.84, 6.44], [8.52, 9.13, 1.18], [7.97, 7.52, 5.93], [6.04, 8.24, 7.88], [5.08, 2.55, 2.82], [6.67, 7.39, 10.24], [2.06, 2.01, 5.8], [1.27, 4.67, 4.76], [9.36, 3.87, 8.79], [8.2, 3.26, 0.78], [3.8, 2.08, 8.11], [1.46, 10.17, 6.85], [8.59, 1.1, 2.16], [8.26, 6.37, 1.3], [8.15, 9.93, 3.83], [6.49, 3.77, 8.95], [3.97, 4.01, 4.44], [0.56, 7.1, 2.33], [4.29, 0.56, 5.99], [3.46, 6.66, 6.41], [10.13, 0.23, 8.67]], "Si": [[4.98, 1.61, 7.09], [9.29, 2.48, 1.69], [5.4, 7.74, 9.35], [0.13, 5.83, 5.21], [7.93, 10.17, 2.22], [10.54, 9.83, 7.42]]}}, "density": {"method": "The volume that VASP's r²SCAN+rVV10 gave after the learned potential's quench.", "known_error": "It was 4% from the measured density (root mean square) in 45 oxide glasses and dense films.", "g_per_cm3": 5.22}, "thermal_conductivity": {"method": "Calculated by the harmonic theory of Allen and Feldman, in r²SCAN+rVV10 without spin, by our plane-wave PAW DFT code. That relaxed the cell's atoms again at its volume, to 0.003 eV/Å, and found its force constants by perturbation theory, at 500 eV and Γ. They were interpolated to 4×4×4 wavevectors, with the long-ranged forces of the Born charges. A mode's diffusivity sums its couplings to the others by the heat flux, and we gave that sum's delta function a Gaussian's standard deviation of 1.4 meV, which is four spacings of the lower half of the modes. The modes have Bose–Einstein statistics, and the structure is frozen at every temperature. Anharmonicity, the long free paths of sound waves, any electrons' heat and a film's interfaces are left out.", "known_error": "It usually reads low, and it failed its check on films. For about 55 bulk oxide glasses at room temperature, it gave a median 0.8 of the measured value, and 0.65 to 1.1 for eight in ten. About a quarter of those were measured as diffusivities, which we multiplied by our own heat capacities. For 19 oxide and nitride films the median was 0.8 too, but that range was 0.5 to 1.6, and it predicted the changes between one laboratory's films no better than assuming none. In–Zn and In–Ga–Zn oxides read 0.45 to 0.75, and no oxide of Hf or Zr could be checked. Other temperatures are nearly unchecked, and the cold values can be much lower still, as Si₃N₄'s was at 100 K.", "at_300_k_w_per_m_k": 0.941, "along_x_y_and_z_at_300_k_w_per_m_k": [0.853, 0.985, 0.986], "by_temperature_w_per_m_k": {"100 K": 0.385, "150 K": 0.584, "200 K": 0.74, "250 K": 0.856, "300 K": 0.941, "400 K": 1.05, "500 K": 1.12, "600 K": 1.16}}, "dielectric_response": {"method": "Perturbation theory in r²SCAN+rVV10 by our DFT code, on a shifted 2×2×2 mesh, with the ions' part from the harmonic modes at Γ. One soft mode can dominate that part in a cell.", "known_error": "These weren't themselves checked against measurements. In 356 oxide cells both constants were a median 2% above those of a method in VASP, whose static constant erred by about 25% against measured oxides. That one was 1.6 to 1.8 times too high for five of nine films with much La or Zr, and only 0.4 to 0.6 of the four highest measured constants, those of Nb₂O₅, SrTa₂O₆, LaLuO₃ and a bismuth borate.", "electronic_dielectric_constant": 3.2, "static_dielectric_constant": 11.4, "mean_born_charges_e": {"Al": 2.91, "Hf": 4.52, "O": -2.0, "Si": 3.35}}, "run_times": ["r²SCAN+rVV10 relaxation, perturbation theory with a field and Allen–Feldman sums in our DFT code (101 atoms): 521 s on 16 vCPUs (AMD EPYC)."]}